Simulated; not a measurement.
{"formula": "C10H15N3O5", "space_group": "P2_1", "property": "spin–orbit splittings at the band edges", "method": {"name": "r²SCAN with spin–orbit coupling", "program": "dft", "known_error": "In our tests on 11 semiconductors with no atom heavier than tellurium, r²SCAN's split-off energies were typically 5% under the measured ones (in Carrier and Wei, arXiv:cond-mat/0403409), while its gaps are usually too narrow, and its spin splittings have had only one test against measurement (Sakano et al., arXiv:1205.3005)."}, "notes": ["The bands, and so the gap, were made self-consistent with spin–orbit coupling, with no atom moved.", "Coordinates of k are in the reciprocal axes of the conventional cell.", "The remaining notes are on the crystal's structure and ground state.", "In a crystal of molecules, the gap in r²SCAN+rVV10 was typically 35 to 45% narrower than by G₀W₀ in our tests."], "values": {"r²SCAN_gap_without_the_coupling_eV": 3.86, "r²SCAN_gap_with_the_coupling_eV": 3.86, "valence_top_at": "zone-boundary point k = (0.5, 0, −0.5)", "conduction_bottom_at": "Γ", "valence_spin_splitting_meV": 0, "valence_spin_splitting_coefficient_α_eV_Å": "under 0.05", "conduction_spin_splitting_meV": 0, "conduction_spin_splitting_coefficient_α_eV_Å": "under 0.05"}, "structure": {"cell": {"a": 4.875, "b": 12.905, "c": 8.74, "beta": 92.28}, "sites": [["C", "2a", 0.0159, 0.0026, 0.1361], ["C", "2a", 0.1017, 0.6754, 0.7968], ["C", "2a", 0.1559, 0.078, 0.5062], ["C", "2a", 0.1921, 0.9628, 0.5383], ["C", "2a", 0.185, 0.5, 0.976], ["C", "2a", 0.2521, 0.4016, 0.0582], ["C", "2a", 0.2757, 0.0915, 0.3494], ["C", "2a", 0.339, 0.5929, 1.0001], ["C", "2a", 0.454, 0.9373, 0.4553], ["C", "2a", 0.4606, 0.8275, 0.3938], ["H", "2a", 0.1524, 0.9379, 0.1585], ["H", "2a", 0.0555, 0.6051, 0.4907], ["H", "2a", 0.0228, 0.9176, 0.4856], ["H", "2a", 0.0757, 0.3492, 0.0471], ["H", "2a", 0.1721, 0.8696, 0.7144], ["H", "2a", 0.2781, 0.1226, 0.5905], ["H", "2a", 0.2659, 0.8108, 0.3308], ["H", "2a", 0.2977, 0.414, 0.1804], ["H", "2a", 0.3786, 0.1657, 0.3355], ["H", "2a", 0.3747, 0.168, 0.8652], ["H", "2a", 0.3667, 0.3352, 0.8009], ["H", "2a", 0.3682, 0.4517, 0.4667], ["H", "2a", 0.3998, 0.0362, 0.8274], ["H", "2a", 0.4479, 0.7937, 0.9587], ["H", "2a", 0.474, 0.7751, 0.4921], ["O", "2a", 0.0628, 0.7487, 0.7058], ["O", "2a", 0.2131, 0.9437, 0.6973], ["O", "2a", 0.3123, 0.3084, 0.6988], ["O", "2a", 0.4627, 0.0102, 0.33], ["O", "2a", 0.4869, 0.358, 0.9877], ["N", "2a", 0.0614, 0.0876, 0.2234], ["N", "2a", 0.2921, 0.6772, 0.9126], ["N", "2a", 0.467, 0.0993, 0.8883]], "relaxed_in": "r²SCAN+rVV10", "starting_structure": "a measured one from the Crystallography Open Database"}, "ground_state": {"method": "r²SCAN+rVV10", "program": "dft", "energy_above_hull_meV_per_atom": 196, "magnetic_order": "none"}, "notes_on_the_results": {"notes": ["Without the coupling, neither edge is a threefold level that lies clear of the other bands, so no split-off energy is given.", "Spins at the valence edge: the band's two branches lie within 1 meV of each other. Near the zone-boundary point k = (0.5, 0, −0.5) they have no splitting that is linear in k, or one with a coefficient under 0.05 eV Å.", "Spins at the conduction edge: the band's two branches lie within 1 meV of each other. Near Γ they have no splitting that is linear in k, or one with a coefficient under 0.05 eV Å.", "The remaining notes are on the crystal's structure and ground state.", "Its volume ends 5% smaller than in the measured structure from which it began. The calculation leaves out thermal and zero-point expansion."]}, "run_times": {"this_property": ["r²SCAN single point, 2 runs (66 atoms): 10 s (24 k-points) and 44 s (72 k-points) on 16 vCPUs.", "r²SCAN single point with band energies, 3 runs (66 atoms, 24 k-points): from 13 s (bands at 10 k-points) to 45 s (bands at 72 k-points) on 16 vCPUs, summing to 80 s.", "r²SCAN+SOC single point with band energies (66 atoms, 24 k-points, with a search for the band edges over many further k-points): 2.2 min on 16 vCPUs (AMD EPYC).", "Together these used 71 vCPU-minutes."]}}